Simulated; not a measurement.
{"material": "amorphous In₆₀W₁₈Al₁₁Hf₁₁ oxide", "family": "amorphous oxide semiconductors", "design": {"base": "In", "second": "Hf", "second_percent": 11, "third": "W", "third_percent": 18, "fourth": "Al", "fourth_percent": 11}, "nominal_atomic_percent": {"Al": 3.89, "Hf": 3.89, "In": 21.24, "O": 64.6, "W": 6.37}, "method": "One cell of this glass, which learned potentials quenched from the melt and DFT then relaxed. One cell's values scatter about the glass's. Springs kept the hot anions from pairing. So fast a quench leaves more disorder than a real glass has, and the composition may really crystallise or unmix. VASP then calculated the cells in r²SCAN+rVV10 at one k-point, without spin. A cell counts as relaxed if no force is over 0.15 eV/Å. A learned potential proposes how the ions follow a strain or a field, and directions in which it slides are pinned. That can leave one cell's modulus a fifth too high. The moduli are Voigt's averages, an upper bound. Neighbours are counted within 1.32 times the cation's usual distance to its three nearest anions, and their means are over the cations. The mean bond length averages each kind of bond's median. The formation energy is from the elements' crystals and molecules, whose runs had their own cutoff and k-meshes, with no correction. The electrons' responses are plain r²SCAN's. The spectrum is of independent electrons on a finer mesh, with the empty bands raised by HSE06's shift. Tauc's line is fitted where α is 30,000 to 200,000 per cm, and no gap is given where it ends well below the cells' lowest transitions. The index is at 633 nm, from ε∞ in a finite field, with that spectrum's dispersion.", "check_against_measurements": {"summary": "Against measurements on dense films and bulk glasses of oxides and oxynitrides, this method's mean error, and its root-mean-square error in a change, were: density 1% low and 5% (45 cases); Young's modulus 18% low and 21% (29 cases); index 1% high and 3% (34 cases); dielectric constant κ 3% low and 37% (76 cases); Tauc gap 13% low and 23% (31 cases, and 1 with no value). Over amorphous materials of all sorts, they were 1% high and 2% for 50 bond lengths, and 1% high and 13% for 53 coordination numbers. No formation energy or thermal conductivity was compared.", "properties": {"density": {"bar": "met", "least_change_taken_as_resolved": "12%"}, "Young's modulus": {"bar": "missed, with an error in a change of 21% (23% among films), against a bar of 11% and 64% for predicting no change", "least_change_taken_as_resolved": "26%"}, "refractive index": {"bar": "missed, with an error in a change of 4.1% among films, against a bar of 3.5% and 19% for predicting no change", "least_change_taken_as_resolved": "7%"}, "dielectric constant κ": {"bar": "missed, with an error in a change of 37% (45% among films), against a bar of 15% and 90% for predicting no change", "least_change_taken_as_resolved": "57%"}, "mean bond length": {"bar": "missed, with an error in a change of 2.7% among films, against a bar of 2% and 22% for predicting no change", "least_change_taken_as_resolved": "4%"}, "mean coordination number": {"bar": "missed, with an error in a change of 13% (15% among films), against a bar of 10% and 69% for predicting no change", "least_change_taken_as_resolved": "17%"}}}, "atoms_in_the_cell": {"Al": 3, "Hf": 4, "In": 21, "O": 65, "W": 7}, "density_g_per_cm3": 6.908, "youngs_modulus_gpa": 99.589, "mean_coordination": 5.429, "mean_bond_length_angstrom": 2.069, "formation_energy_ev_per_atom": -2.255, "static_dielectric_constant": 14.783, "refractive_index": 2.047, "tauc_gap_ev": 3.738, "bulk_modulus_gpa": 97.946, "shear_modulus_gpa": 37.424, "electronic_dielectric_constant": 4.002, "hse06_gap_between_levels_at_gamma_ev": 3.387, "failures": [], "structure_from_the_learned_potential": {"cubic_cell_side_angstrom": 11.024, "positions_angstrom": {"Al": [[3.921, 1.977, 2.188], [10.037, 5.453, 1.511], [9.083, 8.36, 7.857]], "Hf": [[3.232, 7.569, 4.686], [1.002, 8.733, 7.754], [4.751, 9.804, 2.746], [10.504, 1.265, 7.379]], "In": [[10.406, 10.698, 3.896], [5.114, 0.879, 5.821], [5.184, 0.976, 10.648], [1.29, 8.136, 1.926], [1.33, 4.222, 6.888], [10.28, 2.43, 2.453], [6.904, 9.135, 0.262], [5.048, 3.339, 7.947], [1.565, 0.45, 0.99], [9.045, 1.103, 10.925], [5.186, 4.254, 4.367], [3.746, 9.173, 10.119], [1.983, 4.666, 3.286], [6.238, 8.251, 6.176], [7.035, 1.284, 2.661], [10.96, 7.48, 4.904], [2.531, 0.591, 8.255], [7.102, 6.202, 9.204], [1.891, 1.619, 4.796], [4.112, 6.568, 0.712], [9.981, 8.533, 10.943]], "O": [[3.488, 0.262, 2.161], [4.855, 7.362, 9.432], [8.564, 4.809, 8.585], [10.866, 1.604, 0.633], [8.131, 2.57, 1.207], [9.889, 4.684, 10.914], [3.661, 5.622, 4.354], [3.115, 0.226, 10.355], [3.101, 0.659, 6.147], [2.993, 8.793, 3.067], [6.577, 3.35, 3.122], [5.412, 1.257, 8.011], [3.917, 2.732, 9.694], [10.464, 8.083, 8.969], [5.023, 8.5, 1.105], [10.758, 8.833, 3.391], [3.561, 5.292, 9.996], [8.312, 1.062, 7.255], [5.61, 0.366, 3.911], [7.929, 4.958, 5.907], [10.887, 5.648, 5.914], [10.974, 0.736, 5.555], [5.007, 8.669, 4.505], [2.805, 9.543, 8.278], [0.882, 1.026, 3.058], [7.237, 1.184, 9.785], [10.024, 3.317, 6.815], [7.909, 8.27, 4.828], [1.202, 3.588, 10.117], [7.607, 7.461, 7.521], [6.14, 10.825, 1.405], [0.62, 9.687, 0.692], [7.985, 7.559, 10.421], [5.333, 2.402, 1.176], [7.611, 8.038, 2.143], [9.859, 2.284, 9.211], [2.234, 7.033, 8.32], [8.27, 9.827, 8.523], [3.288, 4.67, 7.431], [8.222, 5.303, 1.812], [6.392, 6.119, 4.009], [5.393, 2.959, 5.944], [8.984, 0.78, 3.012], [5.713, 10.121, 9.71], [2.623, 2.407, 1.041], [3.516, 2.864, 3.624], [1.761, 8.184, 5.917], [5.604, 5.277, 8.148], [0.096, 4.33, 2.296], [4.375, 7.226, 6.647], [5.489, 5.294, 1.629], [1.515, 6.726, 3.583], [9.283, 3.318, 4.107], [0.269, 5.115, 8.444], [10.635, 7.03, 1.176], [9.444, 6.135, 3.879], [6.195, 10.263, 6.792], [1.228, 3.57, 4.937], [10.231, 8.646, 6.538], [1.302, 2.203, 7.629], [2.579, 7.824, 0.219], [8.745, 10.141, 0.252], [2.764, 4.942, 1.3], [6.772, 4.311, 10.568], [0.427, 10.71, 8.179]], "W": [[3.868, 6.334, 8.2], [9.498, 4.443, 5.453], [7.833, 7.024, 3.56], [10.04, 4.137, 9.244], [2.761, 3.775, 10.793], [7.109, 0.149, 8.216], [6.867, 4.146, 1.314]]}}, "structure_relaxed_by_dft": {"cubic_cell_side_angstrom": 10.997, "positions_angstrom": {"Al": [[3.902, 2.013, 2.174], [9.996, 5.417, 1.501], [9.076, 8.349, 7.816]], "Hf": [[3.237, 7.556, 4.678], [1.004, 8.737, 7.725], [4.741, 9.794, 2.733], [10.444, 1.26, 7.37]], "In": [[10.375, 10.629, 3.926], [5.098, 0.859, 5.813], [5.185, 0.981, 10.632], [1.283, 8.093, 1.912], [1.317, 4.224, 6.874], [10.281, 2.404, 2.469], [6.906, 9.121, 0.253], [5.051, 3.328, 7.932], [1.562, 0.431, 1.0], [9.023, 1.103, 10.896], [5.196, 4.259, 4.382], [3.737, 9.153, 10.094], [1.982, 4.654, 3.286], [6.244, 8.222, 6.132], [7.046, 1.273, 2.705], [10.941, 7.452, 4.894], [2.527, 0.628, 8.256], [7.088, 6.191, 9.164], [1.875, 1.616, 4.794], [4.124, 6.556, 0.722], [9.961, 8.498, 10.903]], "O": [[3.49, 0.294, 2.177], [4.86, 7.339, 9.403], [8.537, 4.784, 8.56], [10.843, 1.588, 0.64], [8.089, 2.564, 1.207], [9.831, 4.63, 10.899], [3.658, 5.608, 4.364], [3.134, 0.226, 10.354], [3.085, 0.652, 6.136], [2.995, 8.766, 3.037], [6.551, 3.321, 3.135], [5.375, 1.237, 8.002], [3.871, 2.721, 9.643], [10.452, 8.058, 8.921], [5.028, 8.502, 1.093], [10.716, 8.78, 3.355], [3.557, 5.284, 9.968], [8.274, 1.054, 7.228], [5.624, 0.335, 3.918], [7.867, 4.903, 5.894], [10.839, 5.649, 5.944], [10.946, 0.738, 5.549], [5.004, 8.658, 4.484], [2.802, 9.551, 8.258], [0.879, 0.98, 3.063], [7.212, 1.21, 9.758], [10.011, 3.315, 6.828], [7.917, 8.289, 4.777], [1.167, 3.587, 10.091], [7.614, 7.433, 7.47], [6.128, 10.84, 1.39], [0.634, 9.641, 0.658], [7.985, 7.539, 10.379], [5.282, 2.474, 1.135], [7.617, 8.002, 2.093], [9.826, 2.257, 9.193], [2.223, 7.039, 8.29], [8.261, 9.794, 8.504], [3.283, 4.662, 7.401], [8.193, 5.287, 1.847], [6.376, 6.14, 4.027], [5.382, 2.937, 5.934], [8.981, 0.761, 3.022], [5.727, 10.091, 9.663], [2.584, 2.401, 1.036], [3.506, 2.879, 3.622], [1.757, 8.193, 5.887], [5.598, 5.268, 8.1], [0.095, 4.31, 2.293], [4.363, 7.224, 6.618], [5.473, 5.285, 1.67], [1.523, 6.707, 3.583], [9.258, 3.284, 4.114], [0.272, 5.133, 8.443], [10.608, 6.987, 1.16], [9.427, 6.096, 3.903], [6.183, 10.225, 6.774], [1.194, 3.565, 4.922], [10.209, 8.679, 6.492], [1.286, 2.214, 7.611], [2.581, 7.782, 0.21], [8.74, 10.118, 0.256], [2.772, 4.923, 1.3], [6.747, 4.334, 10.542], [0.418, 10.703, 8.181]], "W": [[3.85, 6.319, 8.176], [9.46, 4.434, 5.446], [7.833, 7.007, 3.53], [10.027, 4.116, 9.218], [2.738, 3.766, 10.76], [7.074, 0.129, 8.21], [6.834, 4.117, 1.312]]}}, "run_times": ["melt and quench on the learned potential PET-MAD-S 1.6 (with VASP's single points, to correct its pressure), 6 runs (96 to 101 atoms): 2,743 to 3,484 s each on 16 vCPUs (AMD EPYC).", "r²SCAN+rVV10 relaxation in VASP, 6 runs (96 to 101 atoms): 1,017 to 9,132 s each on 16 vCPUs (AMD EPYC, Intel Xeon).", "r²SCAN response to a field in VASP, 4 runs (96 to 101 atoms): 1,482 to 2,402 s each on 16 vCPUs (AMD EPYC).", "r²SCAN+rVV10 force constants in VASP, 4 runs (96 to 101 atoms): 687 to 1,541 s each on 16 vCPUs (AMD EPYC, Intel Xeon).", "r²SCAN+rVV10 elastic constants in VASP, 6 runs (96 to 101 atoms): 1,521 to 2,824 s each on 16 vCPUs (AMD EPYC, Intel Xeon).", "HSE06 levels in VASP, 4 runs (96 to 101 atoms): 233 to 386 s each on 16 vCPUs (AMD EPYC, Intel Xeon).", "r²SCAN optical spectrum in VASP, 4 runs (96 to 101 atoms): 1,301 to 2,868 s each on 16 vCPUs (AMD EPYC, Intel Xeon)."]}